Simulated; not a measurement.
{"formula": "Nb2VRu9", "space_group": "P4/mmm", "property": "plasma frequency and Fermi velocity", "method": {"name": "r²SCAN", "program": "The DFT code and BoltzTraP2 26.3.1", "known_error": "In our tests on 28 metals, its plasma frequencies missed the measured ones by 13% in the median and were mostly too high, most of all in the magnets Fe and FeSn, at 1.7 and 2.6 times the measured."}, "notes": ["BoltzTraP2 interpolated the bands from 5325 irreducible k-points. The sums over the Fermi surface are at 300 K, without spin–orbit coupling. The plasma frequency is Drude's, unscreened. All electrons are taken to have one mean free path λ, which isn't calculated. Correlations that make electrons heavier are left out."], "values": {"plasma_frequency_eV": 6.87, "rms_fermi_velocity_1e5_m_per_s": 4.95, "resistivity_times_mean_free_path_1e-16_ohm_m2": 5.62, "lowest_plasma_frequency_eV": 5.89, "highest_plasma_frequency_eV": 7.31, "resistivity_times_mean_free_path_along_best_axis_1e-16_ohm_m2": 5.0, "resistivity_times_mean_free_path_along_worst_axis_1e-16_ohm_m2": 7.46}, "structure": {"cell": {"a": 3.841, "c": 11.517}, "sites": [["Nb", "2g", 0, 0, 0.332], ["V", "1a", 0, 0, 0], ["Ru", "1c", 0.5, 0.5, 0], ["Ru", "2e", 0, 0.5, 0.5], ["Ru", "2h", 0.5, 0.5, 0.33], ["Ru", "4i", 0, 0.5, 0.158]], "relaxed_in": "r²SCAN", "starting_structure": "a calculated one from the Alexandria database"}, "ground_state": {"method": "r²SCAN", "program": "dft", "energy_above_hull_meV_per_atom": 81, "magnetic_order": "none"}, "notes_on_the_results": {"notes": ["The plasma frequency is 7.31 eV in the ab plane and 5.89 along c, with a root mean square of 6.87. On their own k-mesh, these sums have 1.04 states per eV and atom at the Fermi level.", "The resistivity times λ is 5.00 × 10⁻¹⁶ Ω m² in the ab plane and 7.46 along c, with a harmonic mean of 5.62."]}, "run_times": {"this_property": ["r²SCAN single point with band energies (12 atoms, 256 k-points, bands at 56 k-points): 29 s on 4 vCPUs (Intel Xeon).", "r²SCAN single point with band energies, 18 runs (12 atoms, 256 k-points): from 8 s (bands at 126 k-points) to 39 s (bands at 760 k-points) on 16 vCPUs (Intel Xeon), summing to 6.7 min.", "BoltzTraP2, band interpolation and Boltzmann transport, 5 runs (12 atoms, 17 bands): from 6 s (56 irreducible k-points) to 38 s (1,944 irreducible k-points) on 4 vCPUs (Intel Xeon), summing to 82 s.", "BoltzTraP2, band interpolation and Boltzmann transport (12 atoms, 17 bands, 5,325 irreducible k-points): 2.4 min on 32 vCPUs (Intel Xeon).", "Together these used 3.2 vCPU-hours."]}}